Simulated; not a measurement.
{"formula": "Ge3Si13", "space_group": "P1", "property": "Seebeck coefficient against doping and temperature", "of": {"carriers": "electrons"}, "method": {"name": "Boltzmann equation at a constant relaxation time, on r²SCAN's bands with spin–orbit coupling", "program": "The DFT code and BoltzTraP2 26.3.1", "known_error": "In our tests on 18 doped crystals with gaps under 1 eV in r²SCAN, it missed 76 measured coefficients by 24 μV/K in the median, and nine in ten by under 100. Our checks add no k-points between the lines that a note describes, so a value can occasionally be off by several times what they show, above all where many bands cross near an edge, as in a supercell."}, "notes": ["Each mass is that of one parabolic band with as many electrons and the same conductivity or Seebeck coefficient. Those are of the electrons alone, and count the undoped crystal's own among them.", "The values without an axis are for grains of all orientations side by side. In so low a symmetry the axes are the conductivity's principal ones, which are found anew at each doping and temperature.", "While one sign of carrier conducts, the coefficient depends on how the relaxation time changes with energy, and not on its length. The second set of values has scattering in proportion to the density of states, which in doped crystals missed measurements by more, nearly always falling short, and sometimes had the wrong sign.", "The highest power factor is sought among the dopings of 10¹⁷ to 10²¹ per cm³ that give the coefficient the carriers' own sign, and leave the Fermi level within 0.5 eV of the gap.", "Doping only moves the Fermi level in the static crystal's bands, which is crude at 10²¹ per cm³. Phonon drag and polarons are left out, and whether the crystal can be so doped or so heated isn't calculated."], "caution": "Some of these results are doubtful; see the notes after them.", "structure": {"cell": {"a": 6.714, "b": 8.667, "c": 12.257, "alpha": 106.43, "beta": 90, "gamma": 104.97}, "sites": [["Ge", "1a", 0, 0, 0], ["Ge", "1a", 0.0032, 0.497, 0.2536], ["Ge", "1a", 0.1283, 0.8701, 0.1274], ["Ge", "1a", 0.1905, 0.0639, 0.3193], ["Ge", "1a", 0.3793, 0.6246, 0.8759], ["Ge", "1a", 0.8143, 0.4341, 0.9385], ["Si", "1a", 0.0653, 0.1853, 0.6891], ["Si", "1a", 0.0655, 0.6875, 0.4431], ["Si", "1a", 0.13, 0.3708, 0.8758], ["Si", "1a", 0.1901, 0.5599, 0.5647], ["Si", "1a", 0.2516, 0.7503, 0.7496], ["Si", "1a", 0.2558, 0.2512, 0.0017], ["Si", "1a", 0.3173, 0.9346, 0.4436], ["Si", "1a", 0.3197, 0.4359, 0.189], ["Si", "1a", 0.3789, 0.1247, 0.6286], ["Si", "1a", 0.4431, 0.3147, 0.3156], ["Si", "1a", 0.4449, 0.8107, 0.0662], ["Si", "1a", 0.5025, 0.9987, 0.7522], ["Si", "1a", 0.5033, 0.4998, 0.5024], ["Si", "1a", 0.5612, 0.1819, 0.9396], ["Si", "1a", 0.566, 0.6866, 0.1912], ["Si", "1a", 0.6273, 0.3732, 0.626], ["Si", "1a", 0.6268, 0.8721, 0.3786], ["Si", "1a", 0.6854, 0.0616, 0.0664], ["Si", "1a", 0.6932, 0.5614, 0.8108], ["Si", "1a", 0.7492, 0.2452, 0.2538], ["Si", "1a", 0.7527, 0.7488, 0.5031], ["Si", "1a", 0.8139, 0.937, 0.6888], ["Si", "1a", 0.8719, 0.123, 0.3798], ["Si", "1a", 0.8734, 0.6217, 0.1282], ["Si", "1a", 0.9395, 0.8102, 0.8105], ["Si", "1a", 0.9394, 0.3113, 0.5655]], "relaxed_in": "r²SCAN", "starting_structure": "a calculated one from the Open Quantum Materials Database"}, "values": {"net_doping_per_cm3": [1e+18, 1e+19, 1e+20, 1e+21], "seebeck_coefficient_microvolt_per_K": {"300 K": [-504, -308, -131, -44], "600 K": [-592, -401, -213, -79], "900 K": [-190, -437, -268, -108]}, "seebeck_coefficient_with_scattering_by_density_of_states_microvolt_per_K": {"300 K": [-451, -257, -91, -24], "600 K": [-533, -345, -159, -42], "900 K": [-86, -371, -208, -64]}, "seebeck_coefficient_by_axis_microvolt_per_K": {"best conducting": {"300 K": [-505, -310, -133, -46], "600 K": [-590, -399, -209, -79], "900 K": [-183, -438, -270, -106]}, "second": {"300 K": [-501, -305, -130, -48], "600 K": [-594, -403, -216, -84], "900 K": [-192, -436, -265, -111]}, "third": {"300 K": [-505, -309, -130, -36], "600 K": [-592, -402, -213, -73], "900 K": [-196, -438, -268, -106]}}, "conductivity_over_relaxation_time_1e18_per_ohm_m_s": {"300 K": [0.096, 0.95, 8.8, 66], "600 K": [0.084, 0.83, 7.9, 65], "900 K": [0.22, 0.78, 7.3, 63]}, "conductivity_over_relaxation_time_by_axis_1e18_per_ohm_m_s": {"best conducting": {"300 K": [0.098, 0.97, 9.2, 72], "600 K": [0.086, 0.85, 8.2, 70], "900 K": [0.22, 0.79, 7.5, 66]}, "second": {"300 K": [0.097, 0.96, 8.7, 65], "600 K": [0.084, 0.83, 8.0, 65], "900 K": [0.22, 0.78, 7.4, 64]}, "third": {"300 K": [0.092, 0.91, 8.5, 61], "600 K": [0.081, 0.8, 7.6, 60], "900 K": [0.21, 0.75, 7.1, 58]}}, "undoped_seebeck_coefficient_microvolt_per_K": {"600 K": null, "900 K": -4}, "undoped_seebeck_coefficient_with_scattering_by_density_of_states_microvolt_per_K": {"600 K": null, "900 K": 83}, "undoped_seebeck_coefficient_by_axis_microvolt_per_K": {"best conducting": {"600 K": -20, "900 K": 4}, "second": {"600 K": null, "900 K": -6}, "third": {"600 K": null, "900 K": -11}}, "undoped_conductivity_over_relaxation_time_1e18_per_ohm_m_s": {"600 K": 0.01, "900 K": 0.2}, "undoped_conductivity_over_relaxation_time_by_axis_1e18_per_ohm_m_s": {"best conducting": {"600 K": 0.011, "900 K": 0.21}, "second": {"600 K": 0.01, "900 K": 0.21}, "third": {"600 K": 0.01, "900 K": 0.2}}, "undoped_carriers_of_each_sign_per_cm3": {"600 K": 6.4e+16, "900 K": 1.3e+18}, "fermi_level_above_the_conduction_band_bottom_eV": {"300 K": [-0.09, -0.02, 0.06, 0.27], "600 K": [-0.23, -0.11, 0.02, 0.26], "900 K": [-0.35, -0.22, -0.03, 0.24]}, "conductivity_mass_in_electron_masses": {"300 K": [0.29, 0.3, 0.32, 0.43], "600 K": [0.34, 0.34, 0.36, 0.43], "900 K": [0.38, 0.38, 0.39, 0.45]}, "seebeck_mass_in_electron_masses": {"300 K": [1.1, 1.1, 1.1, 1.5], "600 K": [1.1, 1.1, 1.2, 1.4], "900 K": [1.2, 1.2, 1.2, 1.3]}, "highest_power_factor_over_relaxation_time_1e10_W_per_m_K2_s": {"300 K": 15, "600 K": 42, "900 K": 76}, "doping_at_that_power_factor_per_cm3": {"300 K": 8e+19, "600 K": 6e+20, "900 K": 6e+20}, "seebeck_coefficient_at_that_power_factor_microvolt_per_K": {"300 K": -147, "600 K": -104, "900 K": -136}, "gap_of_these_bands_eV": 0.72}, "ground_state": {"method": "r²SCAN", "program": "dft", "energy_above_hull_meV_per_atom": 5, "magnetic_order": "none"}, "notes_on_the_results": {"notes": ["The undoped crystal's own electrons and holes change the coefficient by 10 μV/K or more up to 10¹⁹ per cm³ at 900 K, and the second set's often at heavier doping and lower temperature too. Those values hang on the gap, and on giving electrons and holes the same relaxation time. r²SCAN usually makes a gap too narrow. HSE06 gives these bands a gap of 1.06 eV.", "The bands have a gap of 0.72 eV, against a gap of 0.75 eV without spin–orbit coupling.", "Within 0.3 eV of their bottom, the conduction bands have minima at a point near k = (0.42, −0.58, 0.33) (2 valleys), at a point near k = (0.42, −0.25, 0) (2 valleys, 0.01 eV higher), at a point near k = (0.17, 0, 0.17) (2 valleys, 0.01 eV higher), at the zone-boundary point k = (0.5, −0.5, 0) (one valley, 0.17 eV higher) and further off at other points. Here k is in the reciprocal axes of the conventional cell. Valleys with a barrier of under 15 meV between them count as one. Where two bands cross, the interpolation can make the crossing look like a valley.", "The sums count the calculated bands' states within 1.2 eV of the band edges, with BoltzTraP2's limit on the Fermi function's argument (fd._FD_XMAX) set to 60. For the second set, our script finds the mean squared velocity at each energy in bins of 0.005 meV, on up to eight randomly shifted k-meshes.", "BoltzTraP2 interpolated the bands from 2,260 k-points that symmetry leaves distinct, and misses further points near the edges by about 3 meV. The crystal's lattice planes lie up to 11.7 Å apart, so each k-point near a band edge was put on a line of 16 across the zone, at right angles to those planes. As a check, the sums were repeated with lines of half as many, and with a Fourier series that is smoother from one line to the next, each time with other random shifts. That changes the given tables of Seebeck coefficients and conductivities by 5% or less, with a coefficient's size taken as at least 86 μV/K and at most 500. Any that it changes by over 5%, or doesn't give, is null, as is an axis's coefficient wherever its conductivity is. So is any mass or power factor that rests on one, or itself changes by over 10%, or whose best doping isn't settled.", "The undoped values hang on the gap, and the coefficient above all on the assumption that electrons and holes have the same relaxation time. At 900 K the two sets disagree even in its sign, so the bands alone don't settle it. At 600 K they hold only for a perfect crystal, since a real one's defects can outnumber so few carriers. At 300 K so few carriers cross the gap that they aren't given.", "The remaining notes are on the crystal's structure and ground state.", "At its size, the gap in r²SCAN is typically 20 to 40% too narrow, by our tests, and can be under half the real one."]}, "run_times": {"this_property": ["r²SCAN+SOC single point with band energies, 5 runs (32 atoms, 36 k-points): from 86 s (bands at 36 k-points) to 3.6 min (bands at 135 k-points) on 16 vCPUs (AMD EPYC), summing to 15 min.", "r²SCAN+SOC single point with band energies, 9 runs (32 atoms, 36 k-points, bands at 194 k-points): 4.2 to 16 min each on 16 vCPUs (Intel Xeon), summing to 79 min.", "BoltzTraP2, band interpolation and Boltzmann transport, 3 runs (32 atoms, 34 bands): from 30 s (1,132 irreducible k-points) to 68 s (2,260 irreducible k-points) on 4 vCPUs (AMD EPYC), summing to 2.6 min.", "BoltzTraP2, band interpolation and search for valleys (32 atoms, 34 bands, 520 irreducible k-points): 3 s on 4 vCPUs (AMD EPYC).", "Together these used 25 vCPU-hours."]}}